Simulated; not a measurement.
{"material": "amorphous SiO₂/largely crystalline HfO₂ with an oxide layer of 75% Ca and 25% In", "family": "dipole layers between amorphous silica and largely crystalline hafnia", "design": {"dopant": "In", "codopant": "Ca", "share": 75}, "added_cations_1e14_per_cm2": {"Ca": 5.44, "In": 1.81}, "method": "Learned potentials made this structure. NEP89 quenched the two films, and PET-MAD relaxed them, and then, with every mass set to 25 u, melted the middle of the stack at 5000 K, held it at 3200 K for 4.5 ps, cooled it to 1400 K in 9 ps and then to 100 K, and relaxed it. r²SCAN at 500 eV (PAW, Γ point, dipole correction) then relaxed it for up to 12 steps, towards 0.12 eV/Å. Atoms tagged 0 stayed where the potentials put them, and those tagged 2 moved as one body. The undoped stacks' and crystalline oxides' values were calculated beforehand in the DFT code, with the same PAW files. A threshold shift is the vacuum step of a blank, which is the same stack with a layer of HfO₂, less this stack's.", "check_against_measurements": "This method missed its check: for six elements, differences between mean shifts were 0.32 V off, where 0.25 was allowed and predicting no change gives 0.44. That supports a large change's direction, and not its size. The other quantities are unchecked. No measured shift was compared for Ca. No measured shift was compared for In.", "limits": "There is no silicon channel, gate metal or fixed charge, and the layer was put at the interface by hand. The potentials have no explicit long-range electrostatics. PET-MAD's energies favour large dipoles more than r²SCAN's do, so it probably exaggerates differences between layers. The slab's free faces can set its gap. The melt's height is fixed by an assumed volume for each oxide, which the added thickness mostly repeats.", "note": "This is one small glass. Its step scatters from glass to glass by 0.6 to 1.2 V, depending on the layer, so only the mean of many is a prediction. A state's shares are as the DFT code divides it among the atoms, and another division would give other shares.", "zero_of_the_shifts": "The blank only adds HfO₂ to HfO₂, which should shift nothing, yet its vacuum step lies 0.26 ± 0.05 V from that of the stack with no layer, for an unknown cause. So the zero of these shifts is unsure by about that much, and those from the blank were mostly more negative than the measured ones.", "threshold_shift_of_all_cells_V": {"mean": -0.703, "standard_error": 0.071, "cells": 127, "mean_from_the_stack_with_no_layer": -0.442}, "r2SCAN": {"vacuum_step_hafnia_less_silica_eV": -1.608, "slab_gap_eV": 2.884, "highest_filled_state_shares": {"Si": 0.04, "O": 0.94, "Hf": 0.0, "Ca": 0.02, "In": 0.0}, "lowest_empty_state_shares": {"Si": 0.02, "O": 0.56, "Hf": 0.13, "Ca": 0.04, "In": 0.25}, "threshold_shift_V": -0.258, "largest_force_left_eV_per_angstrom": 0.083, "dopants": {"Ca": {"effective_coordination_number": 4.57, "oxygen_bond_angstrom": 2.325, "share_of_its_oxygens_on_Si": 0.58, "share_of_its_oxygens_on_Hf": 0.46}, "In": {"effective_coordination_number": 4.01, "oxygen_bond_angstrom": 2.098, "share_of_its_oxygens_on_Si": 0.25, "share_of_its_oxygens_on_Hf": 0.62}}, "Si_O_Si_bridges": 41, "oxygens_on_one_Si": 14, "O_O_bonds": 0}, "structure_from_the_learned_potentials": {"cell_angstrom": [10.5, 10.5, 29.0], "elements": "Si O O O O Si O Si O O O O O O O O Si O O O O Si Si O Si Si Si Si O O O O O O O O O Si O O O Si Si O O O Si O Si Si Si Si O O Si O O O O O O O Si Si O O Si Si O Si O O O O O O O Hf O O O O O O Hf Hf Hf Hf Hf Hf Hf O O Hf Hf Hf Hf Hf Hf Hf Hf Hf Hf O O O O O Hf O O O Hf O O Hf O O O O O O O O O O O O O Hf O O Hf O O O O O Hf O O O O O Ca O Ca Ca In O O O Ca Ca Ca O O O O O In", "tags": "00000110011001011111111110001000100000011011111001110100100101001111111022111212111212111222212111111221221221112122111222122212221122221112211211111111111111111", "positions_angstrom": [[9.438, 1.567, 7.497], [3.667, 6.087, 7.656], [10.252, 8.343, 5.876], [7.912, 2.169, 7.65], [0.241, 3.894, 8.778], [0.534, 7.283, 11.683], [4.889, 0.923, 13.766], [0.986, 3.529, 7.404], [6.335, 0.138, 7.411], [4.09, 3.927, 9.907], [5.976, 1.953, 9.307], [3.45, 8.221, 9.18], [4.907, 9.695, 5.519], [1.471, 2.211, 10.639], [9.073, 8.654, 8.376], [8.528, 2.228, 12.31], [1.876, 2.556, 12.178], [8.584, 8.725, 16.084], [0.5, 3.131, 12.898], [2.396, 1.111, 12.781], [4.965, 5.192, 14.629], [4.959, 5.118, 10.674], [7.358, 9.67, 16.572], [1.008, 5.959, 10.719], [10.326, 5.085, 9.855], [6.342, 1.71, 7.766], [2.511, 9.424, 8.589], [1.383, 8.343, 6.08], [10.432, 6.609, 13.002], [2.467, 2.821, 7.527], [5.47, 8.047, 7.46], [5.261, 2.635, 6.95], [3.695, 7.345, 13.874], [9.355, 0.16, 6.716], [1.267, 4.969, 6.73], [10.402, 2.577, 6.641], [9.43, 6.233, 9.116], [3.481, 10.419, 5.931], [10.253, 1.352, 8.891], [1.747, 10.267, 9.724], [5.243, 6.35, 9.644], [2.72, 5.62, 6.41], [3.955, 0.721, 12.498], [9.491, 4.352, 11.06], [4.548, 1.519, 11.244], [6.085, 3.967, 11.126], [4.99, 6.355, 13.528], [7.583, 8.795, 6.131], [6.082, 9.27, 6.596], [5.165, 2.762, 10.416], [2.994, 8.706, 13.297], [8.939, 7.699, 9.668], [2.229, 6.995, 5.646], [7.639, 10.27, 12.012], [9.071, 9.065, 6.787], [2.196, 9.582, 5.361], [2.994, 3.619, 12.475], [1.453, 8.596, 7.686], [3.56, 4.339, 5.743], [7.535, 7.677, 10.34], [3.37, 10.364, 7.571], [10.11, 8.186, 10.746], [4.518, 7.212, 8.468], [3.714, 2.834, 6.43], [5.963, 9.812, 15.762], [10.229, 0.412, 11.393], [8.927, 0.585, 12.379], [9.464, 3.554, 12.466], [9.28, 0.449, 13.964], [0.64, 0.899, 10.152], [4.446, 5.87, 12.026], [3.457, 1.497, 5.5], [0.307, 9.813, 21.613], [3.812, 2.039, 21.821], [9.435, 2.504, 16.033], [1.817, 8.134, 12.313], [5.6, 0.575, 19.416], [7.31, 0.566, 23.201], [5.51, 3.473, 19.944], [7.306, 9.812, 21.614], [3.468, 0.779, 17.538], [7.475, 3.44, 17.966], [2.084, 3.373, 19.984], [5.558, 6.973, 23.632], [7.351, 4.807, 19.45], [3.81, 0.565, 23.2], [9.132, 2.26, 18.067], [7.334, 10.046, 19.619], [2.132, 7.336, 18.384], [2.058, 8.404, 22.097], [9.059, 3.157, 22.117], [9.057, 4.531, 23.586], [2.06, 1.716, 23.637], [9.239, 7.104, 17.66], [5.559, 8.403, 22.097], [0.235, 9.953, 19.429], [2.016, 2.084, 18.371], [4.297, 0.337, 15.587], [5.498, 7.331, 18.413], [3.846, 4.737, 19.525], [3.831, 10.054, 19.436], [7.308, 5.823, 23.211], [3.808, 5.824, 23.211], [5.515, 8.61, 20.014], [9.058, 6.972, 23.632], [5.557, 9.778, 23.564], [3.844, 6.153, 17.907], [2.056, 4.531, 23.586], [5.56, 3.155, 22.118], [0.378, 8.629, 17.849], [7.205, 6.346, 17.91], [2.084, 0.652, 19.761], [0.308, 5.822, 23.21], [0.594, 6.119, 17.866], [3.806, 4.563, 21.632], [0.309, 0.566, 23.2], [4.929, 2.27, 15.846], [5.558, 5.931, 19.816], [9.043, 8.722, 19.893], [0.307, 4.564, 21.63], [5.558, 4.531, 23.585], [7.309, 4.565, 21.631], [2.011, 8.649, 19.931], [0.309, 2.042, 21.821], [9.061, 9.776, 23.565], [2.057, 6.972, 23.63], [3.968, 9.566, 12.255], [3.809, 7.287, 21.815], [0.308, 7.286, 21.813], [9.059, 8.402, 22.097], [9.13, 5.929, 19.416], [9.14, 3.439, 19.934], [2.06, 3.155, 22.117], [9.06, 1.715, 23.639], [7.308, 7.286, 21.814], [7.31, 2.041, 21.822], [1.858, 4.585, 15.251], [3.816, 8.648, 17.986], [0.349, 4.816, 19.515], [5.561, 1.716, 23.639], [2.06, 9.778, 23.565], [9.301, 6.012, 16.038], [6.919, 8.918, 17.963], [3.804, 9.812, 21.612], [10.275, 10.402, 15.787], [2.128, 5.939, 19.846], [5.549, 2.276, 18.019], [6.252, 8.729, 11.633], [3.758, 4.012, 15.765], [8.951, 0.736, 19.484], [3.512, 3.511, 17.858], [7.847, 0.67, 17.001], [2.078, 5.434, 13.157], [8.457, 6.587, 14.023], [7.712, 2.158, 14.62], [2.807, 9.644, 14.636], [0.39, 0.872, 17.831], [6.356, 7.15, 13.378], [0.404, 3.446, 17.976], [8.899, 4.273, 13.813], [10.378, 4.286, 15.666]]}, "structure_after_r2SCAN": {"cell_angstrom": [10.5, 10.5, 29.0], "elements": "Si O O O O Si O Si O O O O O O O O Si O O O O Si Si O Si Si Si Si O O O O O O O O O Si O O O Si Si O O O Si O Si Si Si Si O O Si O O O O O O O Si Si O O Si Si O Si O O O O O O O Hf O O O O O O Hf Hf Hf Hf Hf Hf Hf O O Hf Hf Hf Hf Hf Hf Hf Hf Hf Hf O O O O O Hf O O O Hf O O Hf O O O O O O O O O O O O O Hf O O Hf O O O O O Hf O O O O O Ca O Ca Ca In O O O Ca Ca Ca O O O O O In", "tags": "00000110011001011111111110001000100000011011111001110100100101001111111022111212111212111222212111111221221221112122111222122212221122221112211211111111111111111", "positions_angstrom": [[9.438, 1.567, 7.497], [3.667, 6.087, 7.656], [10.252, 8.343, 5.876], [7.912, 2.169, 7.65], [0.241, 3.894, 8.778], [0.417, 7.231, 11.675], [4.946, 0.718, 13.551], [0.986, 3.529, 7.404], [6.335, 0.138, 7.411], [4.031, 3.916, 9.85], [5.963, 1.95, 9.3], [3.45, 8.221, 9.18], [4.907, 9.695, 5.519], [1.451, 2.19, 10.651], [9.073, 8.654, 8.376], [8.458, 2.147, 12.188], [1.825, 2.528, 12.193], [8.538, 8.501, 15.776], [0.405, 3.058, 12.873], [2.375, 1.094, 12.802], [4.946, 5.177, 14.556], [4.9, 5.089, 10.635], [7.329, 9.443, 16.302], [0.947, 5.923, 10.735], [10.293, 5.066, 9.837], [6.342, 1.71, 7.766], [2.511, 9.424, 8.589], [1.383, 8.343, 6.08], [10.341, 6.559, 13.003], [2.467, 2.821, 7.527], [5.47, 8.047, 7.46], [5.261, 2.635, 6.95], [3.644, 7.321, 13.797], [9.355, 0.16, 6.716], [1.267, 4.969, 6.73], [10.402, 2.577, 6.641], [9.43, 6.233, 9.116], [3.481, 10.419, 5.931], [10.253, 1.352, 8.891], [1.755, 10.261, 9.729], [5.222, 6.328, 9.635], [2.72, 5.62, 6.41], [3.889, 0.642, 12.369], [9.435, 4.3, 10.999], [4.388, 1.497, 11.118], [5.993, 3.926, 11.13], [4.939, 6.331, 13.448], [7.583, 8.795, 6.131], [6.082, 9.27, 6.596], [5.09, 2.742, 10.367], [2.919, 8.649, 13.178], [8.873, 7.676, 9.638], [2.229, 6.995, 5.646], [7.544, 10.276, 11.563], [9.071, 9.065, 6.787], [2.196, 9.582, 5.361], [2.931, 3.595, 12.518], [1.453, 8.596, 7.686], [3.56, 4.339, 5.743], [7.438, 7.586, 10.228], [3.37, 10.364, 7.571], [9.979, 8.151, 10.782], [4.518, 7.212, 8.468], [3.714, 2.834, 6.43], [5.918, 9.621, 15.532], [10.217, 0.36, 11.357], [8.794, 0.494, 12.17], [9.373, 3.474, 12.383], [8.986, 0.221, 13.761], [0.634, 0.88, 10.142], [4.348, 5.835, 11.971], [3.457, 1.497, 5.5], [0.28, 9.576, 21.326], [3.784, 1.802, 21.534], [9.408, 2.26, 15.769], [1.716, 8.06, 12.271], [5.588, 0.339, 19.139], [7.283, 0.33, 22.915], [5.483, 3.242, 19.664], [7.279, 9.575, 21.328], [3.475, 0.589, 17.298], [7.445, 3.211, 17.678], [2.044, 3.142, 19.711], [5.531, 6.736, 23.346], [7.31, 4.574, 19.169], [3.782, 0.328, 22.913], [9.104, 2.027, 17.802], [7.321, 9.814, 19.331], [2.108, 7.109, 18.111], [2.031, 8.167, 21.81], [9.032, 2.92, 21.83], [9.03, 4.294, 23.3], [2.033, 1.48, 23.35], [9.202, 6.911, 17.49], [5.532, 8.166, 21.81], [0.22, 9.731, 19.138], [1.984, 1.863, 18.107], [4.282, 0.188, 15.38], [5.465, 7.092, 18.138], [3.814, 4.514, 19.249], [3.817, 9.827, 19.159], [7.28, 5.586, 22.925], [3.781, 5.587, 22.924], [5.492, 8.379, 19.728], [9.03, 6.735, 23.346], [5.53, 9.541, 23.277], [3.813, 5.92, 17.624], [2.029, 4.294, 23.299], [5.532, 2.918, 21.831], [0.349, 8.424, 17.564], [7.166, 6.103, 17.669], [2.06, 0.425, 19.485], [0.281, 5.586, 22.923], [0.545, 5.921, 17.663], [3.779, 4.326, 21.345], [0.282, 0.33, 22.914], [4.911, 2.131, 15.582], [5.513, 5.705, 19.549], [9.018, 8.468, 19.584], [0.28, 4.328, 21.344], [5.531, 4.294, 23.299], [7.282, 4.328, 21.344], [1.986, 8.418, 19.648], [0.282, 1.805, 21.535], [9.034, 9.539, 23.278], [2.03, 6.736, 23.344], [3.83, 9.496, 12.083], [3.781, 7.05, 21.529], [0.28, 7.049, 21.527], [9.032, 8.165, 21.811], [9.086, 5.688, 19.19], [9.112, 3.197, 19.652], [2.033, 2.918, 21.83], [9.032, 1.478, 23.352], [7.281, 7.049, 21.528], [7.283, 1.804, 21.536], [1.807, 4.483, 15.115], [3.793, 8.433, 17.708], [0.321, 4.589, 19.248], [5.534, 1.479, 23.353], [2.032, 9.541, 23.279], [9.245, 5.786, 15.906], [6.917, 8.659, 17.684], [3.776, 9.575, 21.326], [10.22, 10.223, 15.478], [2.118, 5.713, 19.576], [5.523, 2.051, 17.766], [6.169, 8.684, 11.492], [3.714, 3.866, 15.525], [8.944, 0.498, 19.225], [3.475, 3.288, 17.596], [7.813, 0.426, 16.793], [2.031, 5.457, 13.088], [8.354, 6.517, 13.993], [7.554, 2.012, 14.458], [2.717, 9.591, 14.502], [0.37, 0.652, 17.551], [6.288, 7.14, 13.264], [0.37, 3.23, 17.702], [8.758, 4.185, 13.7], [10.317, 4.082, 15.434]]}, "run_times": ["melt and quench of 2 cells with the learned potential PET-MAD, 64 runs (161 atoms): 2,178 to 7,550 s each on 4 vCPUs (AMD EPYC, Intel Xeon).", "r²SCAN relaxation, 127 runs (161 atoms): 115 to 838 s each on 16 vCPUs (AMD EPYC, Intel Xeon).", "HSE06 single point, 4 runs (161 atoms): 594 to 730 s each on 16 vCPUs (AMD EPYC)."]}